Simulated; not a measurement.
{"material": "amorphous SiO₂/largely crystalline HfO₂ with an oxide layer of 75% Sn and 25% Sr", "family": "dipole layers between amorphous silica and largely crystalline hafnia", "design": {"dopant": "Sr", "codopant": "Sn", "share": 75}, "added_cations_1e14_per_cm2": {"Sn": 5.44, "Sr": 1.81}, "method": "Learned potentials made this structure. NEP89 quenched the two films, and PET-MAD relaxed them, and then, with every mass set to 25 u, melted the middle of the stack at 5000 K, held it at 3200 K for 4.5 ps, cooled it to 1400 K in 9 ps and then to 100 K, and relaxed it. r²SCAN at 500 eV (PAW, Γ point, dipole correction) then relaxed it for up to 12 steps, towards 0.12 eV/Å. Atoms tagged 0 stayed where the potentials put them, and those tagged 2 moved as one body. The undoped stacks' and crystalline oxides' values were calculated beforehand in the DFT code, with the same PAW files. A threshold shift is the vacuum step of a blank, which is the same stack with a layer of HfO₂, less this stack's.", "check_against_measurements": "This method missed its check: for six elements, differences between mean shifts were 0.32 V off, where 0.25 was allowed and predicting no change gives 0.44. That supports a large change's direction, and not its size. The other quantities are unchecked. No measured shift was compared for Sn. Measured with Sr alone, in other stacks: the most negative of five caps of unknown dose (Kirsch et al., Applied Physics Letters, 2008), whose shifts were 0.25 to 0.6 V in size (Sivasubramani et al., VLSI Symposium 2007).", "limits": "There is no silicon channel, gate metal or fixed charge, and the layer was put at the interface by hand. The potentials have no explicit long-range electrostatics. PET-MAD's energies favour large dipoles more than r²SCAN's do, so it probably exaggerates differences between layers. The slab's free faces can set its gap. The melt's height is fixed by an assumed volume for each oxide, which the added thickness mostly repeats.", "note": "This is one small glass. Its step scatters from glass to glass by 0.6 to 1.2 V, depending on the layer, so only the mean of many is a prediction. A state's shares are as the DFT code divides it among the atoms, and another division would give other shares.", "zero_of_the_shifts": "The blank only adds HfO₂ to HfO₂, which should shift nothing, yet its vacuum step lies 0.26 ± 0.05 V from that of the stack with no layer, for an unknown cause. So the zero of these shifts is unsure by about that much, and those from the blank were mostly more negative than the measured ones.", "threshold_shift_of_all_cells_V": {"mean": -0.288, "standard_error": 0.073, "cells": 123, "mean_from_the_stack_with_no_layer": -0.022}, "r2SCAN": {"vacuum_step_hafnia_less_silica_eV": -2.038, "slab_gap_eV": 3.607, "highest_filled_state_shares": {"Si": 0.0, "O": 0.95, "Hf": 0.03, "Sn": 0.01, "Sr": 0.0}, "lowest_empty_state_shares": {"Si": 0.01, "O": 0.53, "Hf": 0.25, "Sn": 0.21, "Sr": 0.0}, "threshold_shift_V": -0.044, "largest_force_left_eV_per_angstrom": 0.104, "dopants": {"Sn": {"effective_coordination_number": 4.97, "oxygen_bond_angstrom": 2.025, "share_of_its_oxygens_on_Si": 0.32, "share_of_its_oxygens_on_Hf": 0.64}, "Sr": {"effective_coordination_number": 5.89, "oxygen_bond_angstrom": 2.621, "share_of_its_oxygens_on_Si": 0.54, "share_of_its_oxygens_on_Hf": 0.69}}, "Si_O_Si_bridges": 41, "oxygens_on_one_Si": 14, "O_O_bonds": 0}, "structure_from_the_learned_potentials": {"cell_angstrom": [10.5, 10.5, 29.0], "elements": "Si Si Si O O Si O Si O O O O O Si O Si O Si O O O Si O O Si O O O O O Si Si Si O Si Si O Si O O O O Si O Si O O O O O Si Si O O O Si Si O O O Si O O Si O O O O O O O O Hf O O O Hf O O O O O O O O O O O Hf Hf O O O O Hf O Hf Hf Hf Hf Hf O O O O Hf O Hf O Hf Hf O O O O Hf O O Hf O Hf Hf Hf O O Hf Hf O Hf Hf O O O O Hf O O O O O O O O O Sn O Sr O O Sn O O O O O O Sr O O Sn O O Sn O Sn Sn", "tags": "1000001001111010101000100000111111001100000110100011111111101111011010001222122122122221111112211121212112121222112111222112211122122121112212211111111111111111111111", "positions_angstrom": [[2.945, 6.826, 11.699], [4.351, 6.326, 8.715], [2.448, 8.462, 7.866], [2.838, 4.144, 6.026], [7.627, 9.33, 5.168], [5.653, 1.527, 7.616], [5.265, 9.117, 10.282], [7.677, 0.293, 5.863], [6.146, 0.677, 6.296], [0.227, 3.794, 12.45], [6.832, 7.513, 11.903], [3.694, 6.516, 10.246], [4.011, 7.386, 12.772], [7.079, 5.138, 5.968], [7.686, 9.856, 11.13], [1.261, 4.443, 6.276], [1.747, 3.883, 10.292], [0.442, 7.311, 6.217], [1.642, 10.257, 13.142], [1.574, 8.473, 6.483], [0.241, 3.421, 5.475], [9.214, 2.897, 5.791], [8.735, 5.537, 12.086], [8.537, 1.519, 5.132], [8.112, 7.9, 5.798], [5.745, 7.101, 8.557], [7.882, 7.853, 7.419], [10.353, 6.924, 7.668], [9.672, 3.976, 10.019], [10.15, 8.464, 13.311], [0.09, 7.541, 9.146], [9.107, 9.983, 10.354], [7.372, 6.097, 11.355], [0.439, 6.169, 9.944], [7.291, 6.694, 8.408], [4.309, 4.074, 6.705], [8.271, 8.676, 15.284], [9.856, 8.55, 14.924], [3.362, 9.729, 8.214], [4.557, 2.524, 7.017], [8.149, 4.062, 5.407], [8.451, 0.153, 7.28], [8.473, 1.536, 8.149], [9.413, 8.556, 9.613], [4.215, 10.164, 9.575], [7.405, 5.312, 7.56], [1.404, 8.463, 9.095], [3.285, 7.091, 7.78], [7.002, 2.208, 8.219], [9.685, 7.836, 5.364], [0.783, 9.143, 12.342], [9.338, 4.076, 11.621], [7.901, 6.388, 9.839], [5.807, 2.681, 18.073], [8.297, 2.943, 12.099], [6.331, 9.028, 11.532], [4.435, 4.712, 15.379], [9.065, 0.899, 9.539], [2.58, 2.71, 12.57], [4.376, 4.826, 8.139], [1.802, 3.933, 11.922], [6.281, 4.929, 11.524], [5.322, 2.038, 12.05], [0.574, 4.61, 9.44], [0.984, 4.418, 7.896], [5.116, 0.806, 8.92], [3.24, 0.21, 10.741], [9.368, 2.627, 7.389], [5.633, 9.626, 12.852], [7.318, 6.586, 5.234], [1.026, 5.926, 5.638], [5.529, 4.662, 5.779], [1.575, 9.898, 19.835], [3.955, 6.394, 22.046], [6.442, 1.147, 23.805], [3.955, 9.893, 22.047], [6.835, 2.807, 19.79], [6.484, 6.394, 21.848], [1.237, 6.39, 21.869], [1.017, 4.705, 16.588], [6.441, 4.645, 23.802], [3.643, 1.14, 23.865], [8.529, 6.351, 17.955], [8.882, 8.142, 23.868], [1.197, 4.64, 23.825], [6.442, 8.15, 23.798], [9.212, 2.887, 22.053], [1.076, 1.859, 15.067], [4.439, 1.109, 18.099], [1.945, 10.487, 15.236], [7.856, 8.244, 20.091], [2.782, 0.971, 19.544], [2.64, 8.494, 15.45], [6.484, 9.901, 21.844], [2.494, 6.391, 23.448], [8.04, 1.027, 19.797], [1.846, 6.65, 16.364], [9.734, 4.735, 17.852], [10.329, 1.138, 22.348], [7.178, 2.723, 16.386], [7.735, 9.892, 23.433], [3.06, 6.302, 18.055], [1.239, 9.892, 21.867], [5.559, 4.464, 20.062], [2.702, 8.284, 19.877], [2.494, 2.889, 23.448], [0.184, 9.846, 18.359], [10.326, 4.638, 22.351], [5.771, 0.96, 16.332], [7.735, 6.391, 23.435], [2.494, 9.891, 23.449], [9.211, 9.89, 22.051], [2.758, 4.696, 20.084], [3.146, 3.096, 18.172], [6.486, 2.89, 21.845], [9.523, 1.046, 18.379], [0.502, 2.521, 17.966], [8.443, 3.246, 18.66], [7.734, 2.888, 23.434], [3.642, 8.141, 23.864], [5.073, 4.643, 22.329], [9.316, 8.038, 18.729], [1.74, 6.52, 19.77], [1.239, 2.885, 21.866], [3.957, 2.892, 22.049], [6.839, 9.824, 16.437], [1.586, 2.919, 19.748], [5.314, 4.961, 16.803], [5.072, 8.145, 22.327], [5.074, 1.143, 22.328], [0.024, 9.939, 15.409], [1.198, 8.142, 23.825], [8.881, 4.638, 23.866], [2.854, 0.857, 16.842], [10.328, 8.141, 22.35], [0.541, 6.724, 18.154], [0.127, 8.069, 20.291], [0.212, 1.244, 20.221], [1.198, 1.143, 23.825], [8.884, 1.138, 23.867], [8.523, 4.236, 16.263], [9.212, 6.39, 22.056], [3.641, 4.642, 23.863], [5.466, 1.148, 20.145], [4.256, 4.76, 18.582], [10.366, 10.115, 11.376], [9.55, 1.559, 13.845], [7.218, 2.474, 14.44], [0.021, 7.247, 15.608], [3.678, 1.08, 12.455], [5.677, 8.389, 15.635], [5.655, 4.748, 14.294], [1.718, 7.966, 11.701], [8.48, 1.256, 16.594], [3.697, 3.281, 15.452], [3.8, 0.192, 14.248], [7.344, 6.325, 15.68], [8.183, 9.623, 17.964], [5.558, 9.806, 18.255], [6.871, 9.914, 19.783], [3.311, 5.86, 15.266], [0.189, 4.542, 19.877], [4.355, 8.691, 14.195], [2.365, 5.412, 12.278], [1.982, 2.904, 16.436], [6.411, 3.413, 12.853]]}, "structure_after_r2SCAN": {"cell_angstrom": [10.5, 10.5, 29.0], "elements": "Si Si Si O O Si O Si O O O O O Si O Si O Si O O O Si O O Si O O O O O Si Si Si O Si Si O Si O O O O Si O Si O O O O O Si Si O O O Si Si O O O Si O O Si O O O O O O O O Hf O O O Hf O O O O O O O O O O O Hf Hf O O O O Hf O Hf Hf Hf Hf Hf O O O O Hf O Hf O Hf Hf O O O O Hf O O Hf O Hf Hf Hf O O Hf Hf O Hf Hf O O O O Hf O O O O O O O O O Sn O Sr O O Sn O O O O O O Sr O O Sn O O Sn O Sn Sn", "tags": "1000001001111010101000100000111111001100000110100011111111101111011010001222122122122221111112211121212112121222112111222112211122122121112212211111111111111111111111", "positions_angstrom": [[3.041, 6.871, 11.698], [4.351, 6.326, 8.715], [2.448, 8.462, 7.866], [2.838, 4.144, 6.026], [7.627, 9.33, 5.168], [5.653, 1.527, 7.616], [5.316, 9.118, 10.271], [7.677, 0.293, 5.863], [6.146, 0.677, 6.296], [0.331, 3.852, 12.438], [6.893, 7.496, 11.852], [3.74, 6.519, 10.246], [4.129, 7.437, 12.741], [7.079, 5.138, 5.968], [7.763, 9.862, 11.094], [1.261, 4.443, 6.276], [1.843, 3.955, 10.282], [0.442, 7.311, 6.217], [1.763, 10.323, 13.104], [1.574, 8.473, 6.483], [0.241, 3.421, 5.475], [9.214, 2.897, 5.791], [8.799, 5.546, 12.082], [8.537, 1.519, 5.132], [8.112, 7.9, 5.798], [5.745, 7.101, 8.557], [7.882, 7.853, 7.419], [10.353, 6.924, 7.668], [9.756, 3.989, 10.01], [10.318, 8.483, 13.244], [0.103, 7.545, 9.139], [9.183, 10.012, 10.334], [7.448, 6.088, 11.307], [0.483, 6.194, 9.953], [7.291, 6.694, 8.408], [4.309, 4.074, 6.705], [8.513, 8.645, 15.222], [10.094, 8.552, 14.856], [3.362, 9.729, 8.214], [4.557, 2.524, 7.017], [8.149, 4.062, 5.407], [8.451, 0.153, 7.28], [8.473, 1.536, 8.149], [9.45, 8.578, 9.607], [4.246, 10.148, 9.56], [7.405, 5.312, 7.56], [1.412, 8.47, 9.09], [3.285, 7.091, 7.78], [7.002, 2.208, 8.219], [9.685, 7.836, 5.364], [0.92, 9.206, 12.28], [9.439, 4.104, 11.603], [7.981, 6.407, 9.805], [6.161, 2.709, 17.969], [8.436, 2.933, 12.044], [6.421, 9.024, 11.486], [4.745, 4.757, 15.265], [9.113, 0.926, 9.525], [2.681, 2.765, 12.536], [4.376, 4.826, 8.139], [1.904, 4.0, 11.907], [6.394, 4.881, 11.402], [5.418, 2.033, 12.03], [0.641, 4.642, 9.438], [0.984, 4.418, 7.896], [5.135, 0.797, 8.917], [3.293, 0.207, 10.737], [9.368, 2.627, 7.389], [5.815, 9.637, 12.841], [7.318, 6.586, 5.234], [1.026, 5.926, 5.638], [5.529, 4.662, 5.779], [1.958, 9.924, 19.693], [4.403, 6.416, 21.912], [6.89, 1.17, 23.671], [4.403, 9.916, 21.914], [7.224, 2.831, 19.666], [6.932, 6.416, 21.714], [1.685, 6.412, 21.735], [1.345, 4.722, 16.46], [6.889, 4.667, 23.669], [4.09, 1.162, 23.732], [8.902, 6.376, 17.831], [9.33, 8.164, 23.735], [1.644, 4.663, 23.692], [6.89, 8.172, 23.664], [9.659, 2.909, 21.92], [1.346, 1.879, 15.009], [4.785, 1.134, 17.977], [2.155, 10.501, 15.207], [8.246, 8.273, 19.96], [3.176, 0.999, 19.449], [2.889, 8.523, 15.418], [6.932, 9.923, 21.71], [2.942, 6.413, 23.315], [8.432, 1.049, 19.653], [2.151, 6.682, 16.264], [10.083, 4.753, 17.723], [10.777, 1.161, 22.215], [7.474, 2.737, 16.272], [8.183, 9.914, 23.299], [3.426, 6.302, 17.934], [1.686, 9.914, 21.734], [5.954, 4.498, 19.932], [3.098, 8.316, 19.725], [2.941, 2.912, 23.314], [0.56, 9.878, 18.212], [10.774, 4.661, 22.217], [6.07, 0.959, 16.228], [8.182, 6.414, 23.302], [2.941, 9.913, 23.315], [9.659, 9.912, 21.918], [3.166, 4.713, 19.969], [3.522, 3.122, 18.038], [6.934, 2.912, 21.712], [9.901, 1.081, 18.231], [0.878, 2.55, 17.848], [8.843, 3.284, 18.586], [8.182, 2.91, 23.301], [4.09, 8.163, 23.731], [5.521, 4.666, 22.196], [9.697, 8.067, 18.59], [2.142, 6.549, 19.64], [1.687, 2.907, 21.733], [4.405, 2.914, 21.916], [7.108, 9.804, 16.347], [1.978, 2.943, 19.626], [5.655, 4.952, 16.675], [5.52, 8.167, 22.193], [5.522, 1.166, 22.195], [0.238, 9.946, 15.357], [1.646, 8.165, 23.692], [9.328, 4.66, 23.733], [3.166, 0.868, 16.762], [10.775, 8.164, 22.217], [0.921, 6.767, 18.036], [0.528, 8.107, 20.151], [0.61, 1.257, 20.088], [1.646, 1.165, 23.692], [9.332, 1.16, 23.734], [8.846, 4.238, 16.166], [9.66, 6.413, 21.923], [4.089, 4.665, 23.73], [5.882, 1.17, 20.024], [4.636, 4.778, 18.465], [10.462, 10.161, 11.338], [9.801, 1.601, 13.78], [7.414, 2.506, 14.353], [0.291, 7.258, 15.529], [3.747, 1.121, 12.411], [5.913, 8.4, 15.563], [5.94, 4.809, 14.162], [1.852, 8.029, 11.656], [8.799, 1.303, 16.486], [4.008, 3.322, 15.307], [3.962, 0.21, 14.179], [7.647, 6.314, 15.548], [8.532, 9.633, 17.83], [5.901, 9.811, 18.165], [7.267, 9.938, 19.644], [3.644, 5.92, 15.181], [0.597, 4.572, 19.75], [4.57, 8.718, 14.151], [2.448, 5.474, 12.308], [2.326, 2.933, 16.316], [6.565, 3.397, 12.755]]}, "run_times": ["melt and quench of 2 cells with the learned potential PET-MAD, 64 runs (166 atoms): 2,169 to 5,450 s each on 4 vCPUs (AMD EPYC, Intel Xeon).", "r²SCAN relaxation, 127 runs (166 atoms): 110 to 1,096 s each on 16 vCPUs (AMD EPYC, Intel Xeon).", "HSE06 single point, 4 runs (166 atoms): 696 to 1,161 s each on 16 vCPUs (Intel Xeon)."]}